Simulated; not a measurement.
{"formula": "Mg2MnBr6", "space_group": "P-31m", "property": "refractive index and optical absorption", "method": {"name": "r²SCAN+U+rVV10 by independent particles, moved to HSE06's gap, without excitons, local fields, phonons or spin–orbit coupling", "program": "dft", "known_error": "We have no test on magnets, and in our tests on 54 other crystals with direct gaps over 1.2 eV, it missed the refractive index measured below the gap by 3% on average."}, "notes": ["In a magnet one shift for all transitions is crude, and those within an ion's own shell, which colour many such crystals, are missing. Local fields would lower the index and the absorption most for light polarised perpendicular to its layers. In our tests on four layered semiconductors, that index less the one within the layers was 0.2 to 0.6 too high, so a large birefringence may be half the real one, and a small one many times too small or of the wrong sign.", "The onsets share the error of HSE06's gap. We have no test on such salts of divalent manganese, and in our tests on ten ionic halides without moments, to which it gave 4 to 6 eV, HSE06 was 1.1 to 2.6 eV narrower than the measured band gap.", "The remaining notes are on the crystal's structure and ground state.", "In our tests on five chlorides and bromides, the gap in r²SCAN with a U was up to 1.5 eV too narrow.", "r²SCAN+U+rVV10 can choose the wrong magnetic order, or give one to a crystal that really has none."], "caution": "Some of these results are doubtful; see the notes after them.", "values": {"refractive_index_at_long_wavelengths": 1.87, "electronic_permittivity": 3.48, "refractive_index_at_589_nm": 1.9, "refractive_index_at_589_nm_by_polarisation": {"across c": 1.91, "along c": 1.88}, "birefringence_at_long_wavelengths": 0.032, "birefringence_at_589_nm": 0.034, "abbe_number": 36, "onset_of_direct_absorption_at_1_per_μm_eV": 5.22, "onset_above_band_gap_eV": 0.21, "onset_of_direct_absorption_at_10_per_μm_eV": 5.75, "direct_absorption_at_589_nm_per_μm": 0, "efficiency_of_an_ideal_solar_cell_0.5_μm_thick_by_direct_absorption_percent": 0.0}, "structure": {"cell": {"a": 6.649, "c": 6.258}, "sites": [["Mg", "2c", "1/3", "2/3", 0], ["Mn", "1a", 0, 0, 0], ["Br", "6k", 0.336, 0, 0.2406]], "relaxed_in": "r²SCAN+U+rVV10 (U = 1.7 eV on Mn)", "starting_structure": "a calculated one from the Alexandria database"}, "ground_state": {"method": "r²SCAN+U+rVV10", "program": "dft", "energy_above_hull_meV_per_atom": 0, "magnetic_order": "antiferromagnetic"}, "notes_on_the_results": {"notes": ["Every transition is moved up by 0.73 eV, which makes the least direct gap 5.01 eV, as in HSE06. That is also its band gap.", "The transition across r²SCAN+U+rVV10's least direct gap is forbidden or nearly so: its Kane energy 2|p|²/m is under 0.01 eV. The first transition at that point whose mean Kane energy is 1 eV or more lies 1.73 eV higher.", "Some polarisation reaches 1 per μm at 5.17 eV, but from 5.38 to 5.67 eV none does, and only at 5.69 eV do they all. By axis, it is first reached at 5.68 eV across c and 5.17 eV along c. In between, the strongest absorption falls back to 0.04 per μm, at 5.43 eV.", "Up to 12 eV, the mean ε₂, smoothed by 0.1 eV, has peaks of 6.5 at 8.8 eV and 6.4 at 10.9 eV.", "A weaker band lies below the main absorption, and the onset at 1 per μm may be either's."]}, "run_times": {"this_property": ["HSE06 single point with band energies (18 atoms, 12 k-points, bands at 3 k-points, spin-polarised): 40 s on 16 vCPUs (Intel Xeon).", "r²SCAN+U+rVV10 single point with independent-particle optics (18 atoms, 96 k-points, 173 bands, k·p interpolation between the k-points, spin-polarised): 2.2 min on 16 vCPUs (Intel Xeon).", "r²SCAN+U+rVV10 single point with independent-particle optics (18 atoms, 96 k-points, 1 k-point for the optics, 53 empty bands, spin-polarised): 57 s on 16 vCPUs (Intel Xeon).", "Together these used 61 vCPU-minutes."]}}